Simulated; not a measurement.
{"formula": "K2PtAs2", "space_group": "Cmcm", "property": "effective masses", "method": {"name": "r²SCAN+rVV10 without spin–orbit coupling or phonons, as the bare bands' conductivity masses, averaged over each edge's carriers at 300 K", "program": "The DFT code and BoltzTraP2 26.3.1"}, "notes": ["A carrier's mass is the harmonic mean over directions.", "The distance to the next band is the least at one k-point, among the states within 0.1 eV of the edge.", "Coordinates of k are in the reciprocal axes of the conventional cell."], "caution": "Some of these results are doubtful; see the notes after them.", "values": {"electron_mass_mₑ": 0.69, "electron_masses_by_direction_mₑ": {"along a": 0.26, "along c": 2.5, "along b": 7.5}, "electron_density_of_states_mass_mₑ": 3.4, "effective_density_of_conduction_states_at_300_K_per_cm3": 1.6e+20, "conduction_bottom_at": "near k = (0.52, 0.07, 0.31)", "distance_to_the_next_conduction_band_eV": 0.0, "hole_mass_mₑ": 0.48, "hole_masses_by_direction_mₑ": {"along c": 0.16, "along b": 12, "along a": 16}, "hole_density_of_states_mass_mₑ": 3.2, "effective_density_of_valence_states_at_300_K_per_cm3": 1.5e+20, "valence_top_at": "near k = (0.4, 1, 0)", "distance_to_the_next_valence_band_eV": 0.92}, "structure": {"cell": {"a": 6.339, "b": 14.304, "c": 6.02}, "sites": [["K", "4c", 0, 0.203, 0.25], ["K", "4c", 0, 0.5806, 0.25], ["Pt", "4a", 0, 0, 0], ["As", "8g", 0.1913, 0.888, 0.25]], "relaxed_in": "r²SCAN+rVV10", "starting_structure": "a calculated one from the Materials Project"}, "ground_state": {"method": "r²SCAN+rVV10", "program": "dft", "energy_above_hull_meV_per_atom": 8, "magnetic_order": "none"}, "notes_on_the_results": {"notes": ["HSE06 puts the conduction bottom near k = (0.49, 0.01, 0), so the electrons' masses may differ from these.", "HSE06 puts the valence top near k = (0.49, 0.01, 0), so the holes' masses may differ from these.", "The gap of these bands, 0.29 eV, is well under HSE06's with spin–orbit coupling, 0.85, so a light band's mass is probably too light.", "The remaining notes are on the crystal's structure and ground state.", "In r²SCAN+rVV10, a gap as narrow as this crystal's is often half the real one, or less."], "on_the_method": {"known_error": "These bands' gap is far from HSE06's, which our tests don't cover, and a light band's mass can then be off by a factor of two or more."}}, "run_times": {"this_property": ["r²SCAN+rVV10 single point with band energies, 6 runs (10 atoms, 96 k-points): from 8 s (bands at 42 k-points) to 18 s (bands at 320 k-points) on 16 vCPUs (AMD EPYC), summing to 81 s.", "r²SCAN+rVV10 single point with band energies (10 atoms, 96 k-points, bands at 2 k-points): 21 s on 4 vCPUs (AMD EPYC).", "BoltzTraP2, band interpolation and Boltzmann transport (10 atoms, 4 bands, 704 irreducible k-points): 25 s on 4 vCPUs (AMD EPYC).", "Together these used 25 vCPU-minutes."]}}